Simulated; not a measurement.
{"formula": "Cs2RbBiF6", "space_group": "Fm-3m", "property": "effective masses", "method": {"name": "r²SCAN without spin–orbit coupling or phonons, as the bare bands' conductivity masses, averaged over each edge's carriers at 300 K", "program": "The DFT code and BoltzTraP2 26.3.1", "known_error": "Without spin–orbit coupling, masses in compounds of Tl, Pb, Bi, Po or At can be far off, and in our tests on two lead chalcogenides were about four times the measured ones or more."}, "notes": ["The distance to the next band is the least at one k-point, among the states within 0.1 eV of the edge.", "Spin–orbit coupling on its heavy atoms can change the masses markedly.", "Coordinates of k are in the reciprocal axes of the conventional cell.", "The remaining notes are on the crystal's structure and ground state.", "A real form can lie above another if it is made at high pressure or temperature. DFT can also misrank two forms, as r²SCAN puts rutile above anatase, and hcp Co above bcc.", "Without spin–orbit coupling, the gap in r²SCAN of a compound of Pb, Bi or Po can be far wider than the real one, as it is in PbTe and Bi₂Te₃.", "With spin–orbit coupling a gap in r²SCAN is usually too narrow, so it needn't be nearer the real one than the gap without."], "values": {"electron_mass_mₑ": 1.4, "electron_density_of_states_mass_mₑ": 4.1, "effective_density_of_conduction_states_at_300_K_per_cm3": 2.1e+20, "conduction_bottom_at": "near k = (0.44, 0, 0)", "distance_to_the_next_conduction_band_eV": 0.31, "hole_mass_mₑ": 2.3, "hole_density_of_states_mass_mₑ": 5.0, "effective_density_of_valence_states_at_300_K_per_cm3": 2.8e+20, "valence_top_at": "L", "distance_to_the_next_valence_band_eV": 2.17}, "structure": {"cell": {"a": 9.813}, "sites": [["Cs", "8c", 0.25, 0.25, 0.25], ["Rb", "4a", 0, 0, 0], ["Bi", "4b", 0.5, 0.5, 0.5], ["F", "24e", 0.2703, 0, 0]], "relaxed_in": "r²SCAN", "starting_structure": "a measured one from the Crystallography Open Database"}, "ground_state": {"method": "r²SCAN", "program": "dft", "energy_above_hull_meV_per_atom": 19, "magnetic_order": "none"}, "notes_on_the_results": {"notes": ["The remaining notes are on the crystal's structure and ground state.", "The crystal lies 19 meV per atom above another structure of this formula, one from Alexandria in space group P2_1/c."]}, "run_times": {"this_property": ["r²SCAN single point with band energies, 3 runs (10 atoms, 4×4×4 k-mesh): from 7 s (bands at 2 k-points) to 18 s (bands at 96 k-points) on 4 vCPUs (AMD EPYC), summing to 33 s.", "r²SCAN single point with band energies, 3 runs (10 atoms, 4×4×4 k-mesh): from 8 s (bands at 119 k-points) to 12 s (bands at 320 k-points) on 16 vCPUs (AMD EPYC), summing to 30 s.", "BoltzTraP2, band interpolation and Boltzmann transport (10 atoms, 5 bands, 193 irreducible k-points): 6 s on 4 vCPUs (AMD EPYC).", "Together these used 11 vCPU-minutes."]}}